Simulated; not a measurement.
{"formula": "NiSb", "space_group": "P6_3/mmc", "property": "plasma frequency and Fermi velocity", "method": {"name": "r²SCAN", "program": "The DFT code and BoltzTraP2 26.3.1", "known_error": "In our tests on 28 metals, its plasma frequencies missed the measured ones by 13% in the median and were mostly too high, most of all in the magnets Fe and FeSn, at 1.7 and 2.6 times the measured."}, "notes": ["BoltzTraP2 interpolated the bands from 1512 irreducible k-points. The sums over the Fermi surface are at 300 K, without spin–orbit coupling. The plasma frequency is Drude's, unscreened. All electrons are taken to have one mean free path λ, which isn't calculated. Correlations that make electrons heavier are left out."], "structure": {"cell": {"a": 3.931, "c": 5.12}, "sites": [["Ni", "2a", 0, 0, 0], ["Sb", "2c", "1/3", "2/3", 0.25]], "relaxed_in": "r²SCAN", "starting_structure": "a measured one from the Crystallography Open Database"}, "values": {"plasma_frequency_eV": 6.46, "rms_fermi_velocity_1e5_m_per_s": 8.15, "resistivity_times_mean_free_path_1e-16_ohm_m2": 10.1, "lowest_plasma_frequency_eV": 6.26, "highest_plasma_frequency_eV": 6.56, "resistivity_times_mean_free_path_along_best_axis_1e-16_ohm_m2": 9.93, "resistivity_times_mean_free_path_along_worst_axis_1e-16_ohm_m2": 10.4}, "ground_state": {"method": "r²SCAN", "program": "dft", "energy_above_hull_meV_per_atom": 0, "magnetic_order": "none"}, "notes_on_the_results": {"notes": ["The plasma frequency is 6.56 eV in the ab plane and 6.26 along c, with a root mean square of 6.46.", "The resistivity times λ is 9.93 × 10⁻¹⁶ Ω m² in the ab plane and 10.4 along c, with a harmonic mean of 10.1."]}, "run_times": {"this_property": ["r²SCAN single point with band energies, 6 runs (4 atoms, 800 k-points): from 7 s to 15 s (both of those: bands at 320 k-points) on 4 vCPUs, summing to 60 s.", "r²SCAN single point with band energies (4 atoms, 800 k-points, bands at 1,512 k-points): 13 s on 16 vCPUs (AMD EPYC).", "BoltzTraP2, band interpolation and Boltzmann transport, 4 runs (4 atoms, 4 bands): from 9 s (560 irreducible k-points) to 22 s (1,512 irreducible k-points) on 4 vCPUs (Intel Xeon), summing to 51 s.", "Together these used 11 vCPU-minutes."]}}